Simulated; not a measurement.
{"formula": "Ba2HgO2Br2", "space_group": "C2/m", "property": "relaxed structure and formation energy", "method": {"name": "r²SCAN+rVV10", "program": "dft"}, "notes": ["A learned potential took the relaxation's first steps, and DFT finished it. No distortion of lower symmetry was looked for, except any that an order of spins or orbitals brings, so the crystal may be unstable against one.", "The values with spin–orbit coupling rest on a further run, with no atom moved. All the others leave it out.", "The hull is built from a list of measured and predicted phases of these elements, in the same method. Most of those were relaxed by a learned potential and then loosely by DFT, which in a few left the potential's cell as it was.", "Our list of phases has no other structure of this formula, so none was compared.", "The gap in r²SCAN+rVV10 is typically 20 to 30% too narrow, by our tests."], "values": {"formation_energy_eV_per_atom": -2.222, "energy_above_hull_meV_per_atom": 0, "cohesive_energy_eV_per_atom": 4.2, "band_gap_eV": 3.94, "gap_is_direct": false, "least_direct_gap_eV": 4.29, "density_g_per_cm3": 6.1, "volume_Å3_per_atom": 25.94, "magnetic_order": "none", "formation_energy_with_spin_orbit_eV_per_atom": -2.225, "band_gap_with_spin_orbit_eV": 3.89, "least_direct_gap_with_spin_orbit_eV": 4.24, "dimensions_of_bonding": 3, "is_polar": false, "nearest_neighbours_Å": {"Hg–O": 1.99, "Ba–O": 2.57, "Hg–Br": 3.39}, "neighbours": {"Ba": "3 O (2 at 2.57 and 1 at 2.62 Å) and 5 Br (1 at 3.44, 2 at 3.52 and 2 at 3.55 Å)", "Hg": "2 O at 1.99 Å (180° apart) and 4 Br at 3.39 Å", "O": "1 Hg at 1.99 Å and 3 Ba (2 at 2.57 and 1 at 2.62 Å)", "Br": "2 Hg at 3.39 Å and 5 Ba (1 at 3.44, 2 at 3.52 and 2 at 3.55 Å)"}, "shortest_distances_of_other_pairs_Å": {"Ba–Hg": 3.8}, "lowest_mixture_of_other_formulas": [{"formula": "Ba4OBr6", "space_group": "P6_3mc", "share_of_atoms": 0.449, "formation_energy_eV_per_atom": -2.678, "structure_is_from": "the Materials Project"}, {"formula": "BaHgO2", "space_group": "R-3m", "share_of_atoms": 0.408, "formation_energy_eV_per_atom": -1.795, "structure_is_from": "the Materials Project"}, {"formula": "BaHg2O2Br2", "space_group": "P4/mbm", "share_of_atoms": 0.143, "formation_energy_eV_per_atom": -1.391, "structure_is_by_analogy": true}], "energy_above_that_mixture_meV_per_atom": -89}, "structure": {"cell": {"a": 12.104, "b": 4.258, "c": 8.308, "beta": 121.99}, "sites": [["Ba", "4i", 0.192, 0, 0.7567], ["Hg", "2a", 0, 0, 0], ["O", "4i", 0.1841, 0, 0.066], ["Br", "4i", 0.4248, 0, 0.6387]], "relaxed_in": "r²SCAN+rVV10", "before_relaxation": {"source": "a calculated one, made by putting other elements into a structure from the Materials Project or the Crystallography Open Database and relaxing it with the learned potential PET-OMat", "space_group": "C2/m", "cell": {"a": 12.333, "b": 4.374, "c": 8.45, "beta": 121.38}, "sites": [["Ba", "4i", 0.1946, 0, 0.7591], ["Hg", "2a", 0, 0, 0], ["O", "4i", 0.1834, 0, 0.0661], ["Br", "4i", 0.4231, 0, 0.6335]]}}, "notes_on_the_results": {"notes": ["Through its 3 O and 5 Br, Ba shares faces with 3 Ba and 1 Hg, edges with 6 Ba and 3 Hg, and corners with 4 Ba and 4 Hg. Through its 2 O and 4 Br, Hg shares faces with 2 Ba, edges with 6 Ba and 2 Hg, and corners with 8 Ba.", "The formation energy is relative to bcc Ba, solid Hg, O₂ molecules and solid Br₂.", "The relaxed crystal is itself among the listed phases, one from Alexandria.", "No moments survive from a start with parallel spins.", "The band gap is indirect, from a point near k = (1, 0.3, 0) to Γ. The least direct gap lies at a point near k = (0.14, 0, −0.09). Here k is in the reciprocal axes of the conventional cell."], "on_the_method": {"known_error": "On compounds with a large volume per atom in our tests, it missed measured formation enthalpies by 0.06 eV per atom and volumes by 1.7% on average. Its competing phases and elements may have used any of our builds. Put on one zero, their energies agreed within 0.13 meV per atom in nine of ten, but about one magnetic run in fifty ended in another state."}}, "run_times": {"relaxation_and_ground_state": ["The learned potential PET-MAD, first guess at the structure, which DFT may not use (7 atoms): 17 s on 4 vCPUs (AMD EPYC).", "r²SCAN+rVV10 single point, 3 runs (7 atoms): from 8 s (36 k-points) to 14 s (225 k-points) on 4 vCPUs (Intel Xeon), summing to 35 s.", "r²SCAN+rVV10 relaxation (7 atoms, 60 k-points, 6 steps): 14 s on 4 vCPUs (Intel Xeon).", "r²SCAN+rVV10 single point with band energies (7 atoms, 60 k-points, bands at 106 k-points): 5 s on 16 vCPUs (Intel Xeon).", "r²SCAN+rVV10 single point with band energies, 2 runs (7 atoms, 60 k-points): 9 s (bands at 10 k-points) and 12 s (bands at 20 k-points) on 4 vCPUs (Intel Xeon).", "r²SCAN+rVV10+SOC single point with band energies (7 atoms, 36 k-points, bands at 12 k-points): 7 s on 16 vCPUs (Intel Xeon).", "Together these used 9.0 vCPU-minutes."]}}